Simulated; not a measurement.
{"formula": "Ba2MnUO6", "space_group": "Fm-3m", "property": "surface energy and band edges", "of": {"face": "(1 0 0)", "terminations": ["Ba2O2, with MnUO4 at 2.12 Å beneath it as cut", "MnUO4, with Ba2O2 at 2.12 Å beneath it as cut"]}, "method": {"name": "r²SCAN+U (U = 1.7 eV on Mn and 1 eV on uranium) on a slab, with HSE06 for the band edges that are marked so", "program": "dft"}, "notes": ["The cut breaks 22.2 Ba–O (3.00 Å), 2.8 Mn–O (2.16 Å) and 2.8 U–O (2.09 Å) bonds per nm², for the two new faces together.", "The slab's two sides differ, so its energy and stress are their means, and any pair of numbers is in the order of the terminations.", "With a U, the d or f electrons at a face may have several states, and no other was sought.", "The slab is bare and stoichiometric. A learned potential (PET-OMat) chose its cut and starting positions, from which r²SCAN+U relaxed it, with its middle held.", "The values leave out spin–orbit coupling.", "The remaining notes are on the crystal's structure and ground state.", "In our tests on oxides of divalent Mn or Ni, the gap in r²SCAN with a U was mostly too narrow, by up to 1.8 eV.", "r²SCAN+U can choose the wrong magnetic order, or give one to a crystal that really has none."], "caution": "Some of these results are doubtful; see the notes after them.", "values": {"mean_surface_energy_J_per_m2": null, "ionisation_energy_eV": null, "electron_affinity_eV": null}, "structure": {"cell": {"a": 8.484}, "sites": [["Ba", "8c", 0.25, 0.25, 0.25], ["Mn", "4a", 0, 0, 0], ["U", "4b", 0.5, 0.5, 0.5], ["O", "24e", 0.2542, 0, 0]], "relaxed_in": "r²SCAN+U (U = 1.7 eV on Mn and 1 eV on uranium)", "starting_structure": "a calculated one from the Materials Project", "slab": {"atoms": 50, "thickness_A": 21.2, "surface_cell": {"a": 6.0, "b": 6.0, "gamma": 90.0}}}, "ground_state": {"method": "r²SCAN+U", "program": "dft", "energy_above_hull_meV_per_atom": 0, "magnetic_order": "ferromagnetic"}, "notes_on_the_results": {"notes": ["The slab, or the cell that it's set against, may not have kept the crystal's state of spins and orbitals, since the slab has under a quarter of that cell's gap. So its figures are unreliable, and none is given as a value."], "on_the_method": {"known_error": "None applies, since it gives no value."}}, "run_times": {"this_property": ["The learned potential PET-OMat, first guess at the structure, which DFT may not use (10 atoms): 12 s on 4 vCPUs (AMD EPYC).", "The learned potential PET-OMat, screening and relaxations of candidate slabs, 4 runs (at most 96 atoms): from 56 s (1 face) to 3.1 min (8 faces) on 16 vCPUs (AMD EPYC), summing to 7.0 min.", "r²SCAN+U single point, 12 runs (spin-polarised): from 23 s (10 atoms, 117 k-points) to 21 min (90 atoms, 9 k-points, cell with vacuum) on 16 vCPUs (AMD EPYC), summing to 54 min.", "r²SCAN+U single point, 2 runs (spin-polarised, cell with vacuum): 4.1 min (100 atoms, 15 k-points) and 7.1 min (90 atoms, 16 k-points) on 32 vCPUs (AMD EPYC).", "r²SCAN+U single point, 4 runs (spin-polarised): from 32 s (10 atoms, 96 k-points) to 1.8 min (30 atoms, 9 k-points, cell with vacuum) on 4 vCPUs (AMD EPYC), summing to 4.2 min.", "r²SCAN+U relaxation in a fixed cell, 7 runs (spin-polarised, cell with vacuum): from 1.7 min (30 atoms, 9 k-points, 5 steps) to 72 min (90 atoms, 9 k-points, 12 steps) on 16 vCPUs (AMD EPYC), summing to 1.8 h.", "r²SCAN+U relaxation in a fixed cell (100 atoms, 12 k-points, spin-polarised, cell with vacuum, 12 steps): 30 min on 32 vCPUs (AMD EPYC).", "r²SCAN+U single point with band energies, 2 runs (spin-polarised, cell with vacuum): 7.2 min (100 atoms, 15 k-points, bands at 18 k-points) and 12 min (90 atoms, 16 k-points, bands at 15 k-points) on 32 vCPUs (Intel Xeon).", "r²SCAN+U single point with band energies (10 atoms, 4×4×4 k-mesh, bands at 1 k-point, spin-polarised): 10 s on 4 vCPUs (AMD EPYC).", "r²SCAN+U single point with band energies, 2 runs (50 atoms, 25 k-points, spin-polarised, cell with vacuum): 5.1 min (bands at 28 k-points) and 5.3 min (bands at 17 k-points) on 16 vCPUs (AMD EPYC).", "HSE06 single point with band energies (10 atoms, 4×4×4 k-mesh, bands at 1 k-point, spin-polarised): 45 s on 16 vCPUs (AMD EPYC).", "HSE06 single point (60 atoms, 4 k-points, spin-polarised, cell with vacuum): 72 min on 32 vCPUs (AMD EPYC).", "HSE06 single point, 2 runs (30 atoms, 9 k-points, spin-polarised, cell with vacuum): 29 to 30 min each on 16 vCPUs (AMD EPYC).", "Together these used 135 vCPU-hours.", "These runs were for 4 cuts of its faces together."]}}